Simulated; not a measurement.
{"formula": "RbKH2Cl4", "space_group": "I422", "property": "spin–orbit splittings at the band edges", "method": {"name": "r²SCAN with spin–orbit coupling", "program": "dft", "known_error": "In our tests on 11 semiconductors with no atom heavier than tellurium, r²SCAN's split-off energies were typically 5% under the measured ones (in Carrier and Wei, arXiv:cond-mat/0403409), while its gaps are usually too narrow, and its spin splittings have had only one test against measurement (Sakano et al., arXiv:1205.3005)."}, "notes": ["The bands, and so the gap, were made self-consistent with spin–orbit coupling, with no atom moved.", "The remaining notes are on the crystal's structure and ground state.", "The gap of a halide in r²SCAN is typically 25 to 35% too narrow, by our tests."], "values": {"r²SCAN_gap_without_the_coupling_eV": 6.18, "r²SCAN_gap_with_the_coupling_eV": 6.15, "valence_top_at": "Γ", "conduction_bottom_at": "Γ", "valence_spin_splitting_meV": 1, "valence_spin_splitting_coefficient_α_eV_Å": "under 0.05", "conduction_spin_splitting_meV": 0, "conduction_spin_splitting_coefficient_α_eV_Å": "under 0.05"}, "structure": {"cell": {"a": 7.017, "c": 8.114}, "sites": [["Rb", "2a", 0, 0, 0], ["K", "2b", 0, 0, 0.5], ["H", "4d", 0, 0.5, 0.25], ["Cl", "8j", 0.1568, 0.6568, 0.25]], "relaxed_in": "r²SCAN", "starting_structure": "a calculated one from the Open Quantum Materials Database"}, "ground_state": {"method": "r²SCAN", "program": "dft", "energy_above_hull_meV_per_atom": 4, "magnetic_order": "none"}, "notes_on_the_results": {"notes": ["Without the coupling, neither edge is a threefold level that lies clear of the other bands, so no split-off energy is given.", "Spins at the valence edge: the band's two branches lie within 1 meV of each other. Near Γ they have no splitting that is linear in k, or one with a coefficient under 0.05 eV Å. The fit gives about 0.012, which is too small to be resolved here.", "Spins at the conduction edge: the band's two branches lie within 1 meV of each other. Near Γ they have no splitting that is linear in k, or one with a coefficient under 0.05 eV Å."]}, "run_times": {"this_property": ["r²SCAN+SOC single point with band energies (8 atoms, 75 k-points, with a search for the band edges over many further k-points): 19 s on 16 vCPUs (AMD EPYC)."]}}